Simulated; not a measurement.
{"formula": "ScAlF6", "space_group": "R-3", "property": "effective masses", "method": {"name": "r²SCAN without spin–orbit coupling or phonons, as the bare bands' conductivity masses, averaged over each edge's carriers at 300 K", "program": "The DFT code and BoltzTraP2 26.3.1"}, "notes": ["A carrier's mass is the harmonic mean over directions.", "The distance to the next band is the least at one k-point, among the states within 0.1 eV of the edge.", "Values are capped at 50 mₑ. A heavier mass is only rough, and the interpolation's noise can make it far too light.", "The remaining notes are on the crystal's structure and ground state.", "The gap of a halide in r²SCAN is typically 25 to 35% too narrow, by our tests."], "caution": "Some of these results are doubtful; see the notes after them.", "values": {"electron_mass_mₑ": "over 50", "electron_masses_by_direction_mₑ": {"in the ab plane": "over 50", "along c": 47}, "electron_density_of_states_mass_mₑ": "over 50", "conduction_bottom_at": "Γ", "distance_to_the_next_conduction_band_eV": 0.0, "hole_mass_mₑ": 6.5, "hole_masses_by_direction_mₑ": {"in the ab plane": 6.9, "along c": 5.9}, "hole_density_of_states_mass_mₑ": 15, "effective_density_of_valence_states_at_300_K_per_cm3": 1.4e+21, "valence_top_at": "Γ", "distance_to_the_next_valence_band_eV": 0.0}, "structure": {"cell": {"a": 5.223, "c": 13.234}, "sites": [["Sc", "3a", 0, 0, 0], ["Al", "3b", 0, 0, 0.5], ["F", "18f", 0.0817, 0.3138, 0.5787]], "relaxed_in": "r²SCAN", "starting_structure": "a calculated one from the Open Quantum Materials Database"}, "ground_state": {"method": "r²SCAN", "program": "dft", "energy_above_hull_meV_per_atom": 0, "magnetic_order": "none"}, "notes_on_the_results": {"notes": ["Electrons, whose edge lies at Γ: 97 mₑ in the ab plane and 47.0 along c, with a harmonic mean of 72. Their density-of-states mass, with all bands and valleys, is 65 mₑ. Two bands meet at the edge, to within 5 meV.", "Two bands meet at the valence top, to within 5 meV."], "on_the_method": {"known_error": "We have no test on bands as narrow as its electrons' and holes', whose masses depend strongly on the functional, and whose real carriers often hop as small polarons."}}, "run_times": {"this_property": ["r²SCAN single point with band energies, 2 runs (8 atoms, 98 k-points): 7 s (bands at 90 k-points) and 9 s (bands at 148 k-points) on 4 vCPUs.", "r²SCAN single point with band energies, 3 runs (8 atoms, 98 k-points): from 6 s (bands at 320 k-points) to 13 s (bands at 292 k-points) on 16 vCPUs, summing to 28 s.", "BoltzTraP2, band interpolation and Boltzmann transport (8 atoms, 9 bands, 506 irreducible k-points): 12 s on 4 vCPUs (Intel Xeon).", "Together these used 9.3 vCPU-minutes."]}}